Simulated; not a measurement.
{"formula": "PaCuGeO", "space_group": "P4/nmm", "property": "band gap", "method": {"name": "HSE06, without phonons or spin–orbit coupling, but for the values that name the coupling", "program": "dft", "known_error": "In our tests HSE06 closed several narrow gaps, of up to 0.3 eV, and an optical one of 0.75 eV. A zero can also be false where the real crystal has a lower symmetry."}, "notes": ["The calculation keeps the crystal's symmetry, so it could miss a gap that needs orbitals or charges to order, or atoms to pair.", "The remaining notes are on the crystal's structure and ground state.", "Few compounds of Pa have been made, so a missing competing phase is likelier than usual.", "DFT can miss strong correlation in the 5f bands of protactinium, so the real states at the Fermi level may be quite different.", "r²SCAN puts Cu's and Ag's filled d levels too high, so such a compound's gap is typically 0.6 to 1.1 eV too narrow, and can close."], "values": {"band_gap_eV": 0.0, "band_gap_with_spin_orbit_eV": 0.0}, "structure": {"origin_choice": 2, "cell": {"a": 3.884, "c": 8.132}, "sites": [["Pa", "2c", 0.25, 0.25, 0.3364], ["Cu", "2a", 0.75, 0.25, 0], ["Ge", "2c", 0.25, 0.25, 0.8215], ["O", "2b", 0.75, 0.25, 0.5]], "relaxed_in": "r²SCAN", "starting_structure": "a calculated one from the Alexandria database"}, "ground_state": {"method": "r²SCAN", "program": "dft", "energy_above_hull_meV_per_atom": 0, "band_gap_eV": 0.0, "band_gap_with_spin_orbit_eV": 0.0, "magnetic_order": "none"}, "notes_on_the_results": {"notes": ["The valence and conduction bands overlap, by at least 0.04 eV.", "When HSE06 is made self-consistent with spin–orbit coupling, any gap is still under 0.05 eV."]}, "run_times": {"this_property": ["HSE06 single point with band energies (8 atoms, 128 k-points, bands at 8 k-points): 2.1 min on 16 vCPUs (Intel Xeon).", "HSE06 single point (8 atoms, 128 k-points): 41 s on 16 vCPUs (Intel Xeon).", "HSE06+SOC single point with band energies (8 atoms, 128 k-points, bands at 3 k-points): 6.7 min on 16 vCPUs (Intel Xeon).", "Together these used 2.5 vCPU-hours."]}}